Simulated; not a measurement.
{"formula": "CoNiIr", "space_group": "Imm2", "property": "electric field gradients and quadrupole couplings", "method": {"name": "r²SCAN", "program": "our DFT code", "known_error": "These runs use our DFT code's usual PAW data, as the ground state did."}, "notes": ["The gradients are for atoms at rest. Vzz is the tensor's principal value of largest size. A coupling is the size of eQVzz/h, for the isotope's tabulated quadrupole moment Q (Stone, IAEA, INDC(NDS)-0833, 2021).", "Spin–orbit coupling is left out, which can move the gradients at and beside Ir. In our tests it moved some heavy elements' by next to nothing, and Bi's in Bi₂Se₃ by over half.", "The gradients are those of the magnetic state, whose order, uneven filling of the orbitals or slight distortion can give a site a gradient or an asymmetry that the structure's symmetry forbids. Where it makes a site's atoms differ, the largest is given. An NQR line leaves out the hyperfine field of that order, which would split it.", "The remaining notes are on the crystal's structure and ground state.", "r²SCAN puts the magnetic metals Cr, Fe and Co too low in energy beside many of their compounds, so one that has been made can seem unstable, most of all where that element is among its competing phases.", "The magnetic orders were compared without spin–orbit coupling, which is strong on Ir, and can change which is lowest.", "r²SCAN can give a metal moments that are too large, or that the real one lacks, and can choose the wrong order."], "caution": "Some of these results are doubtful; see the notes after them.", "values": {"sites": {"Co": {"Vzz_1e21_V_per_m2": -1.96, "asymmetry": 0.71, "isotope": "59Co", "quadrupole_coupling_size_MHz": 19.9, "highest_NQR_line_MHz": 4.04}, "Ni": {"Vzz_1e21_V_per_m2": 2.37, "asymmetry": 0.11, "isotope": "61Ni", "quadrupole_coupling_size_MHz": 9.27, "highest_NQR_line_MHz": 4.65}, "Ir": {"Vzz_1e21_V_per_m2": -5.07, "asymmetry": 0.38, "Vzz_axis": "along a (towards a neighbouring Ir)", "isotope": "191Ir", "quadrupole_coupling_size_MHz": 100, "highest_NQR_line_MHz": 51.2}}}, "structure": {"cell": {"a": 2.596, "b": 3.648, "c": 7.671}, "sites": [["Co", "2a", 0, 0, 0], ["Ni", "2a", 0, 0, 0.335], ["Ir", "2a", 0, 0, 0.6669]], "relaxed_in": "r²SCAN", "starting_structure": "a calculated one from the Alexandria database"}, "ground_state": {"method": "r²SCAN", "program": "our DFT code", "energy_above_hull_meV_per_atom": 63, "magnetic_order": "ferromagnetic"}, "notes_on_the_results": {"notes": ["By Löwdin's projections in our DFT code, Ir's d orbitals hold 8.07 electrons, and dxy + dx²−y² − (dxz + dyz)/2 − dz² is +0.13, with z along the axis of Vzz. These counts move charge from anions to cations, so they compare only between sites with like neighbours, and to about 0.03 electron. A positive imbalance makes Vzz more positive, but uneven p orbitals, which aren't counted, often outweigh it.", "The gradient at Ir is less sure than the known error says.", "The gradient at Ni is less sure than the known error says. In our repeats of gradients over 0.3 × 10²¹ V/m² that passed our other checks, our DFT code's and VASP's sizes differed by over a quarter at 17 of 48 sites of Ni, against 4% of the sites of most other elements.", "At Co and Ni, a coarser mesh of k-points may change the gradient by up to a quarter, or by 0.04 × 10²¹ V/m² where it is small."]}, "run_times": {"this_property": ["Our DFT code, r²SCAN single point with electric field gradients (3 atoms, 30,375 k-points, spin-polarised): 1.8 min on 16 vCPUs (Intel Xeon).", "Our DFT code, r²SCAN single point with electric field gradients on a coarser k-mesh as a check (3 atoms, 11,664 k-points, spin-polarised): 2.2 min on 16 vCPUs (Intel Xeon).", "Our DFT code, r²SCAN single point (3 atoms, 6,000 k-points, spin-polarised): 56 s on 16 vCPUs (AMD EPYC).", "Together these used 79 vCPU-minutes."]}}